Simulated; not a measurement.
{"formula": "Na3Mn3GeO8", "space_group": "C2/m", "property": "Bader charges", "method": {"name": "r²SCAN+U (U = 1.7 eV on Mn), with Bader's analysis of the density", "program": "our DFT code", "known_error": "In our tests on over 100 crystals, our DFT code's and VASP's mean charges of an element differed by 0.01 e in the median, and by about 0.3 e at most, in perchlorates, where our DFT code's match a calculation with all the electrons."}, "notes": ["A Bader charge is not an oxidation state: in a salt it's usually smaller, and in an alloy it also counts how the atoms share the space.", "Our own script averages the atoms' charges, and gives any maximum of the density on a bond between two like atoms of a non-metal or metalloid to those atoms.", "The remaining notes are on the crystal's structure and ground state.", "In our tests on oxides, the gap in r²SCAN with a U missed measured ones by 0.5 eV on average, and was about as often too wide as too narrow.", "r²SCAN+U can choose the wrong magnetic order, or give one to a crystal that really has none."], "caution": "The crystal's structure or ground state is in some doubt; see the notes after the results.", "structure": {"cell": {"a": 10.961, "b": 5.703, "c": 6.369, "beta": 121.98}, "sites": [["Na", "2a", 0, 0, 0], ["Na", "4e", 0.25, 0.25, 0], ["Mn", "2d", 0, 0.5, 0.5], ["Mn", "4f", 0.25, 0.25, 0.5], ["Ge", "2c", 0, 0, 0.5], ["O", "4i", 0.2148, 0, 0.6739], ["O", "4i", 0.2525, 0, 0.3007], ["O", "8j", -0.0002, 0.2429, 0.3001]], "relaxed_in": "r²SCAN+U (U = 1.7 eV on Mn)", "starting_structure": "a calculated one from the Alexandria database"}, "values": {"mean_charges_e": {"Na": 0.87, "Mn": 1.79, "Ge": 2.45, "O": -1.31}, "mean_basin_volumes_Å3": {"Na": 7.9, "Mn": 8.3, "Ge": 6.3, "O": 14.1}}, "ground_state": {"method": "r²SCAN+U", "program": "our DFT code", "energy_above_hull_meV_per_atom": 10, "magnetic_order": "ferrimagnetic", "kind_of_order_is_decided_in_this_method": false}, "notes_on_the_results": {"notes": ["The remaining notes are on the crystal's structure and ground state.", "The magnetic order is undecided, since the lowest states are too close to rank with confidence.", "The gap depends on the order: in r²SCAN+U and on the same k-points, another state, with opposed spins and no net moment, has a gap that is 0.09 eV wider."]}, "run_times": {"this_property": ["Our DFT code, r²SCAN+U single point with Bader charges (15 atoms, 240 k-points, spin-polarised): 56 s on 16 vCPUs (Intel Xeon)."]}}